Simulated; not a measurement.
{"formula": "Mg3NiIn", "space_group": "Pmma", "property": "relaxed structure and formation energy", "method": {"name": "r²SCAN", "program": "dft", "known_error": "On alloys and other crystals with few anions or none in our tests, it missed measured formation enthalpies by 0.05 eV per atom and volumes by 1.5% on average. Its competing phases and elements may have used any of our builds. Put on one zero, their energies agreed within 0.13 meV per atom in nine of ten, but about one magnetic run in fifty ended in another state."}, "notes": ["A learned potential took the relaxation's first steps, and DFT finished it. No distortion of lower symmetry was looked for, except any that an order of spins or orbitals brings, so the crystal may be unstable against one.", "The hull is built from a list of measured and predicted phases of these elements, in the same method. Most of those were relaxed by a learned potential and then loosely by DFT, which in a few left the potential's cell as it was.", "In our tests the cohesive energies of 22 transition metals missed by 0.4 eV per atom on average, and a compound carries its elements' errors in proportion.", "The states at the Fermi level are averaged over about 0.1 eV.", "A label such as Mg1 counts that element's sites, in the structure's order.", "The formation energy is relative to hcp Mg, ferromagnetic fcc Ni and tetragonal In.", "Our list of phases has no other structure of this formula, so none was compared."], "structure": {"cell": {"a": 8.682, "b": 2.988, "c": 7.404}, "sites": [["Mg", "2e", 0.25, 0, 0.0498], ["Mg", "4i", 0.0488, 0, 0.7147], ["Ni", "2b", 0, 0.5, 0], ["In", "2f", 0.25, 0.5, 0.4234]], "relaxed_in": "r²SCAN", "before_relaxation": {"source": "a calculated one from the Alexandria database", "space_group": "Pmma", "cell": {"a": 8.675, "b": 3.042, "c": 7.469}, "sites": [["Mg", "2e", 0.25, 0, 0.0494], ["Mg", "4i", 0.05, 0, 0.715], ["Ni", "2b", 0, 0.5, 0], ["In", "2f", 0.25, 0.5, 0.4238]]}}, "values": {"formation_energy_eV_per_atom": -0.078, "energy_above_hull_meV_per_atom": 70, "cohesive_energy_eV_per_atom": 2.52, "band_gap_eV": 0.0, "states_at_fermi_level_per_eV_per_atom": 0.32, "unenhanced_sommerfeld_coefficient_mJ_per_K2_per_mol_of_atoms": 0.75, "density_g_per_cm3": 4.26, "volume_Å3_per_atom": 19.2, "magnetic_order": "none", "dimensions_of_bonding": 3, "is_polar": false, "nearest_neighbours_Å": {"Mg–Ni": 2.62, "In–In": 2.99}, "neighbours": {"Mg1": "4 Ni at 2.66 Å, 6 Mg (2 at 2.99, 2 at 3.03 and 2 at 3.13 Å) and 2 In at 3.14 Å", "Mg2": "2 Ni at 2.62 Å (69° apart), 5 Mg at 2.99 to 3.29 Å and 4 In (2 at 3.15 and 2 at 3.16 Å)", "Ni": "8 Mg (4 at 2.62 and 4 at 2.66 Å) and 2 Ni at 2.99 Å", "In": "2 In at 2.99 Å and 10 Mg (2 at 3.14, 4 at 3.15 and 4 at 3.16 Å)"}, "shortest_distances_of_other_pairs_Å": {"Ni–In": 3.81}, "lowest_mixture_of_other_formulas": [{"formula": "Mg4NiIn", "space_group": "Immm", "share_of_atoms": 0.8, "formation_energy_eV_per_atom": -0.132, "structure_is_from": "Alexandria"}, {"formula": "MgNiIn", "space_group": "Fddd", "share_of_atoms": 0.2, "formation_energy_eV_per_atom": -0.218, "structure_is_from": "Alexandria"}], "energy_above_that_mixture_meV_per_atom": 70}, "notes_on_the_results": {"notes": ["No lower state came from starting with parallel or opposed spins."]}, "run_times": {"relaxation_and_ground_state": ["The learned potential PET-OMat, first guess at the structure, which DFT may not use (10 atoms): 8 s on 4 vCPUs (AMD EPYC).", "r²SCAN single point, 8 runs (10 atoms): from 8 s (162 k-points, light settings) to 19 s (480 k-points) on 4 vCPUs (AMD EPYC), summing to 1.7 min.", "r²SCAN single point, 5 runs (spin-polarised, light settings): from 8 s (10 atoms, 162 k-points) to 25 s (20 atoms, 90 k-points) on 16 vCPUs, summing to 88 s.", "r²SCAN relaxation, 2 runs (10 atoms, 5 steps): 10 s (216 k-points) and 15 s (480 k-points) on 16 vCPUs (AMD EPYC).", "r²SCAN single point with band energies (10 atoms, 240 k-points, bands at 226 k-points): 9 s on 16 vCPUs (AMD EPYC).", "Together these used 40 vCPU-minutes."]}}